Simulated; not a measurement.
{"material": "A free film of antipolar orthorhombic (Pbca) HfO2 with (210) faces, 12 layers of cations thick, at its crystal's own lattice, bare", "series": ["A free film of antipolar orthorhombic (Pbca) HfO2 with (210) faces, at its crystal's own lattice, bare. What changes is the thickness.", "A free film of HfO2 with faces that come from the fluorite cube's {110}, 12 layers of cations thick, at its crystal's own lattice, bare. What changes is the phase and its face.", "A free film of a compound in the phase antipolar orthorhombic (Pbca) with (210) faces, 12 layers of cations thick, at its crystal's own lattice, bare. What changes is the compound."], "method": "Plane-wave PAW DFT in VASP 6.6.1, with static nuclei and a 600 eV cutoff, on a neutral periodic film of Hf48O96 with 14 Å of vacuum and a dipole correction. It was cut from the crystal's r²SCAN+rVV10 structure (indexed on a cell of 9.976, 5.215 and 5.042 Å at 90.0°, 90.0° and 90.0°), with a face of 5.042 × 14.434 Å at 90.0°. Energies are on a 2×1 k-mesh that is shifted off Γ. Levels are on a 2×2 one with Γ, which can miss a band's edge, and so are HSE06's energies, as differences from r²SCAN+rVV10's. One-shot HSE06 is HSE06's energy and levels on r²SCAN+rVV10's orbitals, without self-consistency. There is no vibrational energy, substrate or electrode. The learned potential PET-MAD, with an electrostatic term of ours, relaxed 624 arrangements of a face on 2 cuts of the crystal, with the inside held, and then 41 whole films. It also relaxed 4 starts made from the forms that like films take at another thickness or strain, in a smaller cell or in a like compound. With steps from PET-MAD, r²SCAN+rVV10 relaxed 1 structure. No larger cell was searched, and no other phase unless this film or a like one fell into it. Every atom was free, with no symmetry. The other functionals' values are single points on that structure and on its crystal's. By our own marks, a film keeps its phase if at most a twentieth of its middle layers' bonds break, as few are new, and as vectors they lie within 0.35 Å of the crystal's on average. A bond that moves by over 1.2 Å counts as broken.", "known_errors": ["r²SCAN+rVV10's bare surface energies, as means over Wulff shapes, against 17 measured on oxides, nearly all by calorimetry on powders: 28% off on average (our mark is 25%), and 7 are too large in size; the changes between them are 79% off (mark 50%), and 37 of 49 go the right way. This missed our marks. The measurements disagree too: monoclinic ZrO2 has 3.45 J/m² by its heat of solution (Radha et al., 2009), and 1.93 by that of adsorbing water (Drazin and Castro, 2015).", "r²SCAN+rVV10's shifts of the outer atoms, against 18 from diffraction on TiO2, Al2O3, MgO and ZnO: 64% off on average (our mark is 40%), and 12 are too large in size; 16 of 18 have the right sign. This missed our marks.", "The crystals' ionisation energies in HSE06, one-shot or self-consistent, against 9 from photoemission on oxides and GaN: 7% off on average (our mark is 10%), and 3 are too large in size; the changes between them are 71% off (mark 50%), and 24 of 27 go the right way. This missed our marks.", "A search with twice the effort, from another seed, found a lower form, by over 0.02 J/m², in 0 of 40 bare films that keep their phase. The largest gain was 0.00 J/m², or 0% of their mean surface energy.", "The records give the forms so found, but a film with no such start may have missed as much.", "In PBEsol, Quantum ESPRESSO's energies for each area differ from VASP's by 1.1% on average, in 82 of our bare films.", "On average over the 348 of our bare HfO2 films that had both, one-shot HSE06 differs from self-consistent HSE06 by 0.3% in the energy for each area, +0.05 eV (+0.6%) in the ionisation energy and +0.13 eV (+2.5%) in the gap.", "Another code, our DFT code, with its own PAW files, puts the polar, antipolar and tetragonal crystals' r²SCAN+rVV10 energies over the monoclinic's within 2.1 meV per cation of VASP's, and within 3.5%."], "thickness_at_the_crystal's_density_nm": 2.16, "r²SCAN+rVV10_phase": "Of the 156 bonds that its middle has as cut, it has broken 0, and it has made 0 new. As vectors they lie 0.02 Å from the crystal's. The coordination there is 6.9. So it keeps its phase.", "energies": {"about": "The film's energy over that of its crystal, for the area of its two faces, so it's their mean.", "surface_energy_J_per_m2": {"r²SCAN+rVV10": 2.064, "r²SCAN": 1.805, "PBEsol": 1.664, "LDA": 1.86, "one-shot HSE06": 1.65, "spread_as_percent_of_the_main_value": 20}, "the_compound's_usual_phase": "monoclinic (P2₁/c)", "the_film's_energy_over_that_phase's_crystal_meV_per_cation": {"r²SCAN+rVV10": 414.5, "r²SCAN": 385.8, "PBEsol": 357.2, "LDA": 380.9, "one-shot HSE06": 369.1}, "its_own_crystal's_part_of_that_meV_per_cation": {"r²SCAN+rVV10": 24.0, "r²SCAN": 44.1, "PBEsol": 42.3, "LDA": 28.9, "one-shot HSE06": 56.9}}, "r²SCAN+rVV10_stress": {"about": "The film's stress beyond its crystal's, as the mean of its two faces. It's positive where a face would shrink, and x is along the cell's first axis.", "surface_stress_N_per_m": {"xx": -2.85, "yy": 0.82, "xy": 0.0}}, "levels_eV": {"the_top's_vacuum_over_the_bottom's": {"r²SCAN+rVV10": 0.0, "r²SCAN": 0.0, "PBEsol": 0.0, "LDA": 0.0}, "about_the_edges": "Against the vacuum beside each face. The film's own edges are its last filled and first empty levels, wherever in the film they lie. The crystal's edges are those of the bulk, placed by the mean potential at the middle layers' cations, so they leave out surface states and confinement.", "the_film's_own_edges": {"r²SCAN+rVV10": {"top": {"ionisation_energy": 5.9, "electron_affinity": 1.64}, "bottom": {"ionisation_energy": 5.9, "electron_affinity": 1.64}, "gap": 4.27}, "one-shot HSE06": {"top": {"ionisation_energy": 6.66, "electron_affinity": 1.41}, "bottom": {"ionisation_energy": 6.66, "electron_affinity": 1.41}, "gap": 5.25}}, "the_crystal's_edges": {"r²SCAN+rVV10": {"top": {"ionisation_energy": 6.4, "electron_affinity": 1.48}, "bottom": {"ionisation_energy": 6.4, "electron_affinity": 1.48}, "gap": 4.92}, "one-shot HSE06": {"top": {"ionisation_energy": 7.16, "electron_affinity": 0.98}, "bottom": {"ionisation_energy": 7.16, "electron_affinity": 0.98}, "gap": 6.18}}}, "r²SCAN+rVV10_structure": {"about": "Coordinations are Hoppe's effective ones, with their weighted bond lengths. An anion's charge is Bader's, with its hydrogens'. A face's anions are those down to 1.2 Å under its outer layer of cations.", "space_group_within_0.05_A": "P2_1/c", "its_cut_leaves_two_like_faces": true, "the_crystal": {"coordination": 6.9, "bond_A": 2.132, "bader_charge_e": 2.66, "anions": ["8 O on 3 cations at 2.10 Å, -1.33 e", "8 O on 4 cations at 2.17 Å, -1.34 e"]}, "layers_of_cations_from_the_top": {"coordination": [5.3, 6.7, 6.9, 6.9, 6.9, 6.9, 6.9, 6.9, 6.9, 6.9, 6.7, 5.3], "bond_A": [2.061, 2.128, 2.127, 2.132, 2.133, 2.133, 2.133, 2.133, 2.132, 2.127, 2.128, 2.061], "bader_charge_e": [2.57, 2.64, 2.66, 2.66, 2.66, 2.66, 2.66, 2.66, 2.66, 2.66, 2.64, 2.57]}, "spacings_between_them_A": [1.274, 2.222, 1.478, 2.087, 1.535, 2.067, 1.535, 2.087, 1.478, 2.222, 1.274], "their_changes_from_the_crystal's_percent": [-17.7, 8.1, -4.5, 1.5, -0.9, 0.6, -0.9, 1.5, -4.5, 8.1, -17.7], "each_face's_anions_and_any_foreign_ones_inside": {"top": ["2 O on 2 cations at 1.99 Å, -1.25 e", "8 O on 3 cations at 2.10 Å, -1.31 e"], "bottom": ["2 O on 2 cations at 1.99 Å, -1.25 e", "8 O on 3 cations at 2.10 Å, -1.31 e"]}, "cell_A": [[5.042, 0.0, 0.0], [0.0, 14.434, 0.0], [0.0, 0.0, 34.1]], "fractional_positions": {"O": "0.0006 0.8263 0.7952; 0.4981 0.3263 0.7952; 0.4026 0.5220 0.7947; 0.0960 0.0220 0.7947; 0.9807 0.3399 0.7931; 0.5180 0.8399 0.7931; 0.5997 0.0872 0.7796; 0.8990 0.5872 0.7796; 0.3854 0.6929 0.7595; 0.1132 0.1929 0.7595; 0.9975 0.4457 0.7338; 0.5012 0.9457 0.7338; 0.8851 0.7502 0.7313; 0.6135 0.2501 0.7313; 0.5018 0.4416 0.7310; 0.9969 0.9416 0.7310; 0.4997 0.5907 0.6923; 0.9990 0.0907 0.6923; 0.3769 0.7842 0.6903; 0.1218 0.2842 0.6903; 0.4999 0.0984 0.6887; 0.9987 0.5984 0.6887; 0.8698 0.8466 0.6628; 0.6288 0.3466 0.6628; 0.1274 0.4512 0.6535; 0.3713 0.9513 0.6535; 0.5024 0.1999 0.6279; 0.9963 0.6999 0.6279; 0.6281 0.5178 0.6274; 0.8705 0.0178 0.6274; 0.4946 0.7057 0.6259; 0.0040 0.2057 0.6259; 0.9975 0.3530 0.5856; 0.5011 0.8530 0.5856; 0.1287 0.5434 0.5841; 0.3699 0.0433 0.5841; 0.4972 0.3597 0.5831; 0.0014 0.8597 0.5831; 0.6291 0.6087 0.5573; 0.8695 0.1087 0.5573; 0.3705 0.2127 0.5481; 0.1281 0.7127 0.5481; 0.5018 0.4618 0.5227; 0.9968 0.9618 0.5227; 0.8701 0.2783 0.5217; 0.6285 0.7783 0.5217; 0.0015 0.4680 0.5203; 0.4971 0.9680 0.5203; 0.9971 0.6147 0.4797; 0.5015 0.1147 0.4797; 0.3700 0.3043 0.4783; 0.1285 0.8044 0.4783; 0.4968 0.6209 0.4773; 0.0018 0.1209 0.4773; 0.8705 0.3699 0.4519; 0.6281 0.8699 0.4519; 0.3695 0.4740 0.4427; 0.1292 0.9740 0.4427; 0.9972 0.2229 0.4169; 0.5015 0.7229 0.4169; 0.8699 0.5393 0.4159; 0.6288 0.0393 0.4159; 0.4976 0.2296 0.4144; 0.0011 0.7296 0.4144; 0.5041 0.3769 0.3741; 0.9946 0.8769 0.3741; 0.3705 0.5648 0.3726; 0.1282 0.0648 0.3726; 0.0024 0.3827 0.3721; 0.4963 0.8827 0.3721; 0.6274 0.1314 0.3465; 0.8712 0.6314 0.3465; 0.1289 0.2360 0.3372; 0.3698 0.7360 0.3372; 0.0000 0.4843 0.3113; 0.4988 0.9843 0.3113; 0.6218 0.2984 0.3097; 0.8768 0.7984 0.3097; 0.4990 0.4920 0.3077; 0.9998 0.9920 0.3077; 0.4969 0.6411 0.2690; 0.0018 0.1411 0.2690; 0.1135 0.3325 0.2687; 0.3850 0.8325 0.2687; 0.0012 0.6370 0.2662; 0.4975 0.1370 0.2662; 0.6133 0.3898 0.2405; 0.8853 0.8898 0.2404; 0.0997 0.4954 0.2205; 0.3989 0.9954 0.2204; 0.4807 0.2428 0.2069; 0.0179 0.7428 0.2069; 0.5960 0.5607 0.2053; 0.9026 0.0607 0.2053; 0.9981 0.2564 0.2048; 0.5005 0.7564 0.2048", "Hf": "0.7505 0.7204 0.7832; 0.7481 0.2204 0.7832; 0.7262 0.4499 0.7816; 0.7725 0.9499 0.7816; 0.2426 0.3271 0.7463; 0.2560 0.8271 0.7463; 0.2492 0.5642 0.7438; 0.2495 0.0642 0.7438; 0.7568 0.4733 0.6823; 0.7419 0.9733 0.6823; 0.7581 0.2115 0.6775; 0.7406 0.7115 0.6775; 0.2519 0.5847 0.6386; 0.2468 0.0846 0.6386; 0.2437 0.8254 0.6344; 0.2549 0.3254 0.6344; 0.7443 0.2344 0.5773; 0.7543 0.7344 0.5773; 0.7550 0.4748 0.5734; 0.7436 0.9748 0.5734; 0.2444 0.3466 0.5324; 0.2543 0.8466 0.5324; 0.2545 0.5871 0.5283; 0.2441 0.0871 0.5282; 0.7441 0.4956 0.4718; 0.7545 0.9956 0.4718; 0.7444 0.2360 0.4676; 0.7543 0.7360 0.4676; 0.2436 0.6078 0.4266; 0.2551 0.1078 0.4266; 0.2443 0.3483 0.4228; 0.2544 0.8483 0.4228; 0.7549 0.2573 0.3656; 0.7437 0.7573 0.3656; 0.7468 0.4980 0.3614; 0.7519 0.9980 0.3614; 0.2581 0.3711 0.3225; 0.2406 0.8711 0.3225; 0.2419 0.6094 0.3177; 0.2569 0.1094 0.3177; 0.7495 0.5185 0.2562; 0.7492 0.0185 0.2562; 0.7426 0.2556 0.2537; 0.7560 0.7556 0.2537; 0.2725 0.6328 0.2184; 0.2262 0.1328 0.2184; 0.2482 0.3623 0.2168; 0.2504 0.8622 0.2168"}}, "run_times": ["a crystal's r²SCAN+rVV10 relaxation in VASP, with steps from PET-MAD, 2 runs (12 to 24 atoms): 473 to 482 s each on 16 vCPUs (AMD EPYC).", "a search of the faces with the learned potential PET-MAD, 3 runs (144 atoms): 260 to 934 s each on 16 vCPUs (AMD EPYC, Intel Xeon).", "a film's r²SCAN+rVV10 relaxation in VASP, with steps from PET-MAD (144 atoms): 2,262 s on 32 vCPUs (AMD EPYC).", "relaxations with the learned potential PET-MAD, 2 runs (144 atoms): 41 to 70 s each on 8 vCPUs (AMD EPYC).", "a film's single points in VASP, in r²SCAN+rVV10, r²SCAN, PBEsol and the LDA, with Bader's charges by critic2 (144 atoms): 5,060 s on 32 vCPUs (AMD EPYC).", "an HSE06 single point in VASP, with no result as it stopped with an error: 8,075 s on 32 vCPUs (AMD EPYC).", "a film's one-shot HSE06 single point in VASP, after one in r²SCAN+rVV10 (144 atoms): 8,006 s on 32 vCPUs (AMD EPYC).", "a crystal's single points in VASP, in r²SCAN+rVV10, r²SCAN, PBEsol and the LDA, with Bader's charges by critic2, 3 runs (12 to 24 atoms): 176 to 404 s each on 16 vCPUs (AMD EPYC).", "a crystal's one-shot HSE06 single point in VASP, after one in r²SCAN+rVV10, 2 runs (24 atoms): 238 to 648 s each on 16 vCPUs (AMD EPYC).", "a crystal's one-shot HSE06 single point in VASP, after one in r²SCAN+rVV10 (12 atoms): 135 s on 8 vCPUs (AMD EPYC)."]}